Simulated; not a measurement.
{"formula": "Y2CuZn7", "space_group": "P-4m2", "property": "plasma frequency and Fermi velocity", "method": {"name": "r²SCAN", "program": "The DFT code and BoltzTraP2 26.3.1", "known_error": "In our tests on 28 metals, its plasma frequencies missed the measured ones by 13% in the median and were mostly too high, most of all in the magnets Fe and FeSn, at 1.7 and 2.6 times the measured."}, "notes": ["BoltzTraP2 interpolated the bands from 1887 irreducible k-points. The sums over the Fermi surface are at 300 K, without spin–orbit coupling. The plasma frequency is Drude's, unscreened. All electrons are taken to have one mean free path λ, which isn't calculated. Correlations that make electrons heavier are left out."], "structure": {"cell": {"a": 4.109, "c": 10.328}, "sites": [["Y", "2g", 0, 0.5, 0.2461], ["Cu", "1a", 0, 0, 0], ["Zn", "1b", 0.5, 0.5, 0], ["Zn", "1c", 0.5, 0.5, 0.5], ["Zn", "1d", 0, 0, 0.5], ["Zn", "2g", 0, 0.5, 0.6369], ["Zn", "2g", 0, 0.5, 0.8704]], "relaxed_in": "r²SCAN", "starting_structure": "a calculated one from the Alexandria database"}, "values": {"plasma_frequency_eV": 5.98, "rms_fermi_velocity_1e5_m_per_s": 6.74, "resistivity_times_mean_free_path_1e-16_ohm_m2": 9.75, "lowest_plasma_frequency_eV": 5.4, "highest_plasma_frequency_eV": 6.25, "resistivity_times_mean_free_path_along_best_axis_1e-16_ohm_m2": 8.6, "resistivity_times_mean_free_path_along_worst_axis_1e-16_ohm_m2": 13.3}, "ground_state": {"method": "r²SCAN", "program": "dft", "energy_above_hull_meV_per_atom": 42, "magnetic_order": "none"}, "notes_on_the_results": {"notes": ["The plasma frequency is 6.25 eV in the ab plane and 5.40 along c, with a root mean square of 5.98. On their own k-mesh, these sums have 0.52 states per eV and atom at the Fermi level.", "The resistivity times λ is 8.60 × 10⁻¹⁶ Ω m² in the ab plane and 13.3 along c, with a harmonic mean of 9.75."]}, "run_times": {"this_property": ["r²SCAN single point with band energies (10 atoms, 256 k-points, bands at 50 k-points): 24 s on 4 vCPUs (AMD EPYC).", "r²SCAN single point with band energies, 9 runs (10 atoms, 256 k-points): from 13 s (bands at 126 k-points) to 30 s (bands at 765 k-points) on 16 vCPUs (AMD EPYC), summing to 3.5 min.", "BoltzTraP2, band interpolation and Boltzmann transport, 5 runs (10 atoms): from 6 s (9 bands, 50 irreducible k-points) to 32 s (10 bands, 1,887 irreducible k-points) on 4 vCPUs (AMD EPYC), summing to 74 s.", "Together these used 62 vCPU-minutes."]}}